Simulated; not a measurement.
{"formula": "C12H18MoN6O3", "space_group": "R-3", "property": "effective masses", "method": {"name": "r²SCAN+rVV10 without spin–orbit coupling or phonons, as the bare bands' conductivity masses, averaged over each edge's carriers at 300 K", "program": "The DFT code and BoltzTraP2 26.3.1"}, "notes": ["A carrier's mass is the harmonic mean over directions.", "The distance to the next band is the least at one k-point, among the states within 0.1 eV of the edge.", "A density-of-states mass gives the effective density of states at 300 K, and can lie under the conductivity mass where a band isn't parabolic.", "Coordinates of k are in the reciprocal axes of the conventional cell.", "The remaining notes are on the crystal's structure and ground state.", "In a crystal of molecules, the gap in r²SCAN+rVV10 was typically 35 to 45% narrower than by G₀W₀ in our tests."], "values": {"electron_mass_mₑ": 14, "electron_masses_by_direction_mₑ": {"in the ab plane": 17, "along c": 10}, "electron_density_of_states_mass_mₑ": 7.9, "effective_density_of_conduction_states_at_300_K_per_cm3": 5.6e+20, "conduction_bottom_at": "zone-boundary point k = (0, 0, 1.5)", "distance_to_the_next_conduction_band_eV": 0.0, "hole_mass_mₑ": 20, "hole_masses_by_direction_mₑ": {"in the ab plane": 19, "along c": 26}, "hole_density_of_states_mass_mₑ": 15, "effective_density_of_valence_states_at_300_K_per_cm3": 1.5e+21, "valence_top_at": "zone-boundary point k = (0.5, 0, 0.5)", "distance_to_the_next_valence_band_eV": 0.0}, "structure": {"cell": {"a": 11.027, "c": 19.98}, "sites": [["Mo", "6c", 0, 0, 0.2162], ["C", "18f", 0.0103, 0.4795, 0.7162], ["C", "18f", 0.0463, 0.7697, 0.1357], ["C", "18f", 0.0373, 0.2039, 0.0806], ["C", "18f", 0.0576, 0.8254, 0.4037], ["O", "18f", 0.0832, 0.9154, 0.7494], ["N", "18f", 0.0341, 0.4429, 0.2483], ["N", "18f", 0.0793, 0.9031, 0.1346], ["H", "18f", -0.0074, 0.525, 0.0738], ["H", "18f", 0.0226, 0.3073, 0.8286], ["H", "18f", 0.0451, 0.5768, 0.3282], ["H", "18f", 0.071, 0.8614, 0.9323], ["H", "18f", 0.0518, 0.8601, 0.3533], ["H", "18f", 0.0778, 0.9088, 0.4393]], "relaxed_in": "r²SCAN+rVV10", "starting_structure": "a measured one from the Crystallography Open Database"}, "ground_state": {"method": "r²SCAN+rVV10", "program": "dft", "energy_above_hull_meV_per_atom": 179, "magnetic_order": "none"}, "notes_on_the_results": {"notes": ["The remaining notes are on the crystal's structure and ground state.", "Its volume ends 7% smaller than in the measured structure from which it began. The calculation leaves out thermal and zero-point expansion."], "on_the_method": {"known_error": "We have no test on crystals of molecules or on bands as narrow as its electrons' and holes', whose masses depend strongly on the functional, and whose real carriers often hop as small polarons."}}, "run_times": {"this_property": ["r²SCAN+rVV10 single point with band energies, 4 runs (80 atoms, 3×3×3 k-mesh): from 38 s (bands at 16 k-points) to 3.9 min (bands at 320 k-points) on 16 vCPUs (Intel Xeon), summing to 7.4 min.", "BoltzTraP2, band interpolation and Boltzmann transport (80 atoms, 16 bands, 104 irreducible k-points): 5 s on 4 vCPUs (AMD EPYC).", "Together these used 2.0 vCPU-hours."]}}